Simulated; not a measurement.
{"formula": "CrF3", "space_group": "R-3c", "property": "relaxed structure and ground state", "method": {"name": "r²SCAN+U (U = 1 eV on Cr)", "program": "dft", "in_general": "The crystal is relaxed with density functional theory in a plane-wave PAW code, using r²SCAN+U, with spin. That is r²SCAN, a meta-GGA functional, with Dudarev's U of 1.4 eV on Ti, 1 eV on V, 1 eV on Cr, 1.7 eV on Mn, 2.5 eV on Fe, 2.3 eV on Co, 2.4 eV on Ni, 2.7 eV on Mo and 3 eV on W. DFT starts from a learned potential's guess (PET-MAD or PET-OMat) where that lies near the starting structure, and from the starting structure too where the guess goes far. A few collinear magnetic orders are tried wherever a moment survives, and the relaxation keeps the starting symmetry unless such an order, or an order of the orbitals, lowers it. All this is at 0 K, for perfectly ordered crystals, without zero-point energy, spin–orbit coupling or long-range dispersion forces. Each U acts on the metal's d orbitals, made orthogonal to its neighbours' orbitals. Shinagawa et al. fitted the values to oxides' enthalpies and cathodes' voltages (2026, arXiv:2611.35542), and we refitted V's and Fe's to measured enthalpies, since theirs act on other orbitals and are too strong on these. With a U the d electrons can settle in several states. So where a magnetic ion's electrons have a choice of orbitals, or a magnet has little or no gap, the DFT code searches for the lowest state within the cell. Where its orbitals have less symmetry than the crystal, the atoms are free to follow. Bonding puts some charge into orbitals that are formally empty, most often under 0.4 of an electron for each orbital and spin, but up to about 0.75 in those that point at the anions around trivalent or tetravalent Mn or Ni. So a d shell's printed occupations add up to more than its ion's count, by about 0.3 for a divalent ion in an oxide, 1 for a trivalent one, 2 for a tetravalent one, and 2 to 4.5 where it is formally empty.", "caveats": ["The reference energies of O₂, F₂, Cl₂ and each metal with a U, and most values of U, were fitted to measured formation enthalpies, which may have included this crystal's."]}, "structure": {"cell": {"a": 4.916, "c": 13.296}, "sites": [["Cr", "6b", 0, 0, 0], ["F", "18e", 0.3685, 0, 0.25]], "relaxed_in": "r²SCAN+U (U = 1 eV on Cr)", "starting_structure": "a measured one from the Crystallography Open Database", "before_relaxation": {"space_group": "R-3c", "cell": {"a": 4.986, "c": 13.214}, "sites": [["Cr", "6b", 0, 0, 0], ["F", "18e", 0.3847, 0, 0.25]]}}, "values": {"volume_Å3_per_atom": 11.6, "density_g_per_cm3": 3.9, "formation_energy_eV_per_atom": -3.045, "band_gap_eV": 3.56, "least_direct_gap_eV": 3.56, "magnetic_order": "antiferromagnetic", "net_spin_moment_μB_per_formula_unit": 0.0, "largest_atomic_spin_moment_μB": 2.4}, "measured": ["Measured at an unlisted temperature: a = 4.986 Å and c = 13.214 Å (Acta Crystallographica B, 2004; COD 2102652). The relaxed volume is 2.2% smaller. In the measured cell, the relaxed fractional coordinates put every atom within 0.09 Å of its measured place."], "notes_on_the_results": {"notes": ["Relaxed CrF₃: space group R-3c, 8 atoms in the primitive cell, 11.60 Å³ per atom, 3.90 g/cm³", "Neighbours: Cr has 6 F at 1.91 Å [CrF₆ octahedron]. F has 2 Cr at 1.91 Å (141° apart). The shortest Cr–Cr distance is 3.60 Å.", "Formation energy: −3.045 eV per atom, from Cr's fitted energy and F₂'s fitted energy.", "Magnetism: antiferromagnetic, with no net moment. Spins are opposed in all of the Cr–Cr pairs at 3.60 Å and in none at 4.92 Å. The spins form alternating (001) layers, 2.2 Å apart. The pairs that F bridges at over 140° are Cr–F–Cr at 3.60 Å (141°), all opposed. The moments within atomic spheres, whose radii are about 0.4 of each atom's shortest bond and so grow with it, are Cr ±2.40 μB.", "This is the lowest state found from seven collinear starts. On the structure relaxed from parallel spins, rougher runs with fewer k-points give the states these energies in meV per Cr, by the share of Cr–Cr pairs that are opposed: this order (all at 3.60 Å and none at 4.92 Å), −7.1; 2/3 at 3.60 Å and 2/3 at 4.92 Å, −4.5; half at 3.60 Å and none at 4.92 Å, −3.0; half at 3.60 Å and 2/3 at 4.92 Å, −2.9; parallel, 0. With the full k-points, and relaxed only where that promised a gain, this state lies 7.1 meV per Cr below parallel spins. Relaxing this order promised next to no gain, so its structure is the one to which the parallel start relaxed. In the rougher runs, another order has nearly this one's energy, and a gap in r²SCAN+U that is about 0.5 eV narrower. The list leaves out further states, from −2.1 up.", "Occupations of the d shells' natural orbitals, out of 1 for each spin, with U = 1 eV on Cr: Cr, majority 0.97 × 3, 0.23 × 2 and minority 0.19 × 2, 0.09, 0.08 × 2.", "Band gap (r²SCAN+U): 3.56 eV, direct, at the zone-boundary point k = (0, 0.5, 1). Here k is in the reciprocal axes of the conventional cell."]}, "run_times": {"this_calculation": ["The learned potential PET-OMat, first guess at the structure, which DFT may not use (8 atoms): 12 s on 4 vCPUs (Intel Xeon).", "r²SCAN+U single point, 10 runs: from 3 s (8 atoms, 4×4×4 k-mesh, spin-polarised, light settings) to 13 s (8 atoms, 432 k-points, spin-polarised) on 4 vCPUs, summing to 95 s.", "r²SCAN+U relaxation (8 atoms, 108 k-points, spin-polarised, 7 steps): 13 s on 4 vCPUs (AMD EPYC).", "r²SCAN+U single point with band energies, 2 runs (8 atoms, 432 k-points, spin-polarised): 8 s (bands at 54 k-points) and 10 s (bands at 145 k-points) on 16 vCPUs (AMD EPYC).", "Together these used 13 vCPU-minutes."]}}